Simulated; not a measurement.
{"formula": "ScRuAs", "space_group": "P-62m", "property": "plasma frequency and Fermi velocity", "method": {"name": "r²SCAN", "program": "The DFT code and BoltzTraP2 26.3.1", "known_error": "In our tests on 28 metals, its plasma frequencies missed the measured ones by 13% in the median and were mostly too high, most of all in the magnets Fe and FeSn, at 1.7 and 2.6 times the measured."}, "notes": ["BoltzTraP2 interpolated the bands from 140 irreducible k-points. The sums over the Fermi surface are at 300 K, without spin–orbit coupling. The plasma frequency is Drude's, unscreened. All electrons are taken to have one mean free path λ, which isn't calculated. Correlations that make electrons heavier are left out."], "caution": "Some of these results are doubtful; see the notes after them.", "values": {"plasma_frequency_eV": 3.87, "rms_fermi_velocity_1e5_m_per_s": 5.41, "resistivity_times_mean_free_path_1e-16_ohm_m2": 18.8, "lowest_plasma_frequency_eV": 1.43, "highest_plasma_frequency_eV": 6.39, "resistivity_times_mean_free_path_along_best_axis_1e-16_ohm_m2": 7.15, "resistivity_times_mean_free_path_along_worst_axis_1e-16_ohm_m2": 101}, "structure": {"cell": {"a": 6.694, "c": 3.745}, "sites": [["Sc", "3f", 0.4091, 0, 0], ["Ru", "3g", 0.7565, 0, 0.5], ["As", "1a", 0, 0, 0], ["As", "2d", "1/3", "2/3", 0.5]], "relaxed_in": "r²SCAN", "starting_structure": "a calculated one, made by putting other elements into a structure from the Materials Project or the Crystallography Open Database and relaxing it with the learned potential PET-OMat"}, "ground_state": {"method": "r²SCAN", "program": "dft", "energy_above_hull_meV_per_atom": 0, "magnetic_order": "none"}, "notes_on_the_results": {"notes": ["The plasma frequency is 1.43 eV in the ab plane and 6.39 along c, with a root mean square of 3.87. On their own k-mesh, these sums have 0.32 states per eV and atom at the Fermi level.", "The resistivity times λ is 101 × 10⁻¹⁶ Ω m² in the ab plane and 7.15 along c, with a harmonic mean of 18.8.", "Its free electrons move almost only along one direction. Such a metal often opens a gap by a Peierls distortion, which needs a larger cell or less symmetry than the relaxation allows."]}, "run_times": {"this_property": ["r²SCAN single point with band energies, 2 runs (9 atoms, 396 k-points): 20 s (bands at 56 k-points) and 33 s (bands at 140 k-points) on 4 vCPUs (AMD EPYC).", "r²SCAN single point with band energies (9 atoms, 396 k-points, bands at 320 k-points): 19 s on 16 vCPUs (AMD EPYC).", "BoltzTraP2, band interpolation and Boltzmann transport, 2 runs (9 atoms, 4 bands): 3 s (56 irreducible k-points) and 3 s (140 irreducible k-points) on 4 vCPUs (Intel Xeon).", "Together these used 9.0 vCPU-minutes."]}}